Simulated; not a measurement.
{"material": "amorphous Ta₂O₅", "defect": "Ce in place of Ta", "method": "These results are calculated by density functional theory, in the hybrid HSE06 unless a key names another functional. The film is modelled by 6 periodic cells, with no surface, which were chosen from 8 for a low energy and a wide gap. First the learned potential PET-MAD-S 1.6 quenched them from the melt at about 70 K/ps, with springs to keep hot anions from pairing. r²SCAN then aged each by keeping whichever of over 100 local disturbances lowered it, and r²SCAN+rVV10 relaxed it to zero stress. Plain r²SCAN then relaxed its atoms once more. Each site is a random Ta atom of a cell. The film only relaxes about the defect, and isn't melted or annealed with it, so an impurity that was there during growth may be bonded otherwise. Our plane-wave PAW DFT code relaxed each charge at fixed volume and spin, first in r²SCAN (500 eV) from distorted starts and from the neighbouring charges' structures, and then in HSE06 (450 eV) from the best of those, at Γ. Spin–orbit coupling and zero-point motion are left out. Charged cells have Kumagai and Oba's correction, and vertical levels that of Gake et al., both in our own code, with the film's dielectric constants from perturbation theory in r²SCAN, at Γ in one to three of its cells.", "known_error": "In our tests, mostly on vacancies, H and main-group guests in oxides and nitrides, a site's thermodynamic level in HSE06 moved by 0.05 eV in VASP at the same structures (root mean square), by 0.2 in a cell four times as large, and by 0.2 with 60% more starts, which moved a mean of six sites by 0.1. Most hardly moved, and a few by 1 eV or more. Those starts moved HSE06's vertical levels by 0.4 eV, and formation energies in both HSE06 and r²SCAN by 0.2, apart from two sites in Si₃N₄. Where we compared them, HSE06's gaps of such cells lay from about 1.5 eV under measured ones (SiO₂ and AlN) to about 1 over (Nb₂O₅), so whether a level near an edge is in a real film's gap isn't settled.", "check_against_measurements": "In HSE06, eleven vertical levels in amorphous oxides were 0.9 eV from measured absorption, photoemission and detrapping energies (root mean square), which misses our bar of 0.6, though an absorption also has the attraction that these leave out. The error in a change was 1.2 eV, against 2.1 for predicting none. HSE06's thermodynamic levels in two silicate glasses failed against redox potentials in melts: under 80% of pairs were in order, and changes were worse than predicting none. A melt compensates each charge and these cells don't, and the errors follow the defect's charge, by about 1 eV for each unit.", "definitions": "A level is the Fermi level at which two relaxed charges are equal in energy, whatever barrier lies between them. A vertical level keeps the atoms of its first charge, and has no attraction between electron and hole. Each method's edges are its own highest filled and lowest empty levels of the same cell with nothing added. They can be tail states, and they and the film's own traps can lie on the miscoordinated atoms that a fast quench leaves. U is the level at which a charge gains an electron less that at which it loses one. It is given only at sites where every carrier is on or beside the defect, and the spin on the Ce changes in both steps with no bond between anions made or broken, so its mean needn't be the difference of the mean levels. A carrier counts as spread if under about half of it lies in a sphere of 15 atoms' volume. So small a cell can't hold a shallow, hydrogen-like state. A state with no unpaired electron is spin-restricted. Each method has its own state of each charge, which is the lowest that it found, except that one with a spread carrier has to be 0.7 eV lower to count, and one with a carrier trapped elsewhere 0.5 eV. Charges that weren't tried can be lower, as the film itself can trap further carriers. A bond is any contact within 0.45 Å of the covalent radii's sum that no third atom bridges at over 80°. Formation energies have the Fermi level at the method's own valence edge, and exchange atoms with fcc Ce and bcc Ta. They leave out what the glass itself gained, where undoing the defect shows a gain. If the Ce held all the change, its formal valence would be the charge plus 5. An atom's spin or share is that in its Voronoi cell.", "charges_tried": ["0", "−1", "−2"], "site": "2 of 6", "place_angstrom": [4.97, 6.63, 4.59], "bonds_of_the_Ta_that_was_there_in_r2scan": "O at 1.84, O at 1.86, O at 1.97, O at 1.99, O at 2.08, O at 2.43 Å", "the_host_cells_atoms_by_number_of_bonds_in_r2scan": {"O": {"2": 39, "3": 36}, "Ta": {"5": 3, "6": 19, "7": 7, "8": 1}}, "structure_before_relaxing_made_from_the_r2scan_host": {"lattice_angstrom": [[10.972, 0.326, 0.178], [0.326, 10.692, 0.306], [0.178, 0.302, 11.403]], "positions_angstrom": {"O1": [9.12, 1.11, 5.41], "O2": [6.64, 9.66, 9.04], "O3": [6.94, 6.23, 7.43], "O4": [2.41, 11.3, 6.2], "O5": [-0.69, 6.85, 5.86], "O6": [0.71, 10.57, 8.87], "O7": [4.7, 2.61, 10.35], "O8": [5.0, 7.22, 8.99], "O9": [5.05, 10.96, 4.93], "O10": [4.13, 5.21, 5.41], "O11": [1.78, 2.2, 9.85], "O12": [7.24, 2.14, 0.61], "O13": [6.12, 8.64, 3.87], "O14": [2.3, 6.56, 7.61], "O15": [3.1, 6.68, 10.69], "O16": [1.21, -0.17, 0.06], "O17": [9.2, 5.9, 4.28], "O18": [11.85, 8.94, 10.78], "O19": [10.72, 2.73, 11.84], "O20": [6.11, 3.66, 3.48], "O21": [3.36, 7.73, 4.37], "O22": [10.75, 1.38, 3.61], "O23": [0.74, 7.41, 3.54], "O24": [1.09, 4.45, 0.43], "O25": [10.9, 8.22, 8.24], "O26": [6.83, 5.93, 4.72], "O27": [7.34, 10.65, 6.46], "O28": [9.76, 2.86, 9.66], "O29": [2.49, 4.42, 9.53], "O30": [5.36, 8.13, 11.57], "O31": [5.08, 6.54, 2.51], "O32": [4.83, 9.87, 7.11], "O33": [9.37, 0.71, 1.64], "O34": [8.5, 4.32, 6.14], "O35": [7.92, 8.31, 6.05], "O36": [9.06, 9.84, 4.25], "O37": [0.17, 4.16, 8.31], "O38": [1.68, 2.04, 1.8], "O39": [10.62, 2.53, 6.91], "O40": [9.73, 5.13, 11.0], "O41": [7.64, 4.14, 8.94], "O42": [5.32, 7.67, 6.09], "O43": [-1.21, 10.54, 10.7], "O44": [2.3, 7.06, 1.43], "O45": [9.37, 5.84, 7.84], "O46": [1.03, 5.11, 5.94], "O47": [9.27, 8.24, 10.52], "O48": [0.05, 4.51, 2.79], "O49": [8.17, 2.11, 7.61], "O50": [3.13, 0.96, 8.37], "O51": [4.05, 9.06, 2.14], "O52": [7.53, 6.54, 10.31], "O53": [1.52, 9.93, 2.88], "O54": [2.13, 5.14, 3.78], "O55": [3.35, 3.11, 3.4], "O56": [2.87, 3.1, 7.06], "O57": [10.34, 6.9, 1.13], "O58": [4.72, 1.64, 1.7], "O59": [1.23, 2.74, 4.7], "O60": [5.44, 5.37, 10.97], "O61": [3.26, 9.29, 9.56], "O62": [6.61, 10.23, 1.36], "O63": [3.38, 4.55, 1.39], "O64": [5.05, 10.72, 10.9], "O65": [4.38, 2.5, 5.35], "O66": [4.72, 4.62, 8.47], "O67": [7.19, 1.25, 9.94], "O68": [7.52, 7.62, 1.45], "O69": [7.94, 5.13, 1.75], "O70": [11.21, 10.17, 6.13], "O71": [0.66, 6.06, 9.71], "O72": [6.82, 1.14, 3.43], "O73": [8.72, 3.01, 3.49], "O74": [9.09, 10.19, 8.16], "O75": [5.35, 1.66, 7.69], "Ta76": [2.46, 8.34, 2.86], "Ta77": [4.45, 6.31, 12.17], "Ta78": [7.82, 4.61, 3.48], "Ta79": [5.12, 9.08, 9.89], "Ta80": [0.24, 5.82, 4.24], "Ta81": [0.33, 6.09, 7.58], "Ta82": [2.77, 3.79, 5.21], "Ta83": [5.98, 8.61, 1.94], "Ta84": [0.95, 6.64, -0.04], "Ta85": [8.39, 6.34, 6.15], "Ta86": [1.78, 3.88, 2.24], "Ta87": [0.42, 0.71, 1.55], "Ta88": [5.6, 1.16, 0.05], "Ta89": [11.29, 4.23, 10.46], "Ta90": [8.83, 1.56, -0.27], "Ta91": [9.37, 9.85, 6.15], "Ta92": [8.78, 6.74, 11.74], "Ta93": [8.68, 1.03, 3.46], "Ta94": [0.26, 1.14, 5.36], "Ta95": [10.26, 9.46, 9.58], "Ta96": [5.11, 2.06, 3.51], "Ta97": [3.45, 2.87, 8.94], "Ta98": [7.32, 11.47, 8.37], "Ta99": [3.45, 6.04, 8.92], "Ta100": [6.5, 5.53, 9.11], "Ta101": [6.09, 9.38, 5.7], "Ta102": [3.84, 0.93, 6.44], "Ta103": [2.15, 10.82, 9.91], "Ta104": [9.28, 3.69, 7.79], "Ce105": [4.97, 6.63, 4.59]}}, "gap_in_hse06_ev": 4.84, "gap_in_r2scan_ev": 3.73, "levels": [{"charges": "0/−1", "above_valence_edge_in_hse06_ev": 0.6, "below_conduction_edge_in_hse06_ev": 4.24, "above_valence_edge_in_r2scan_ev": -0.11, "notes_on_hse06": ["Here the spin changes on the atoms beside the Ce, and hardly on the Ce itself."]}, {"charges": "−1/−2", "above_valence_edge_in_hse06_ev": 2.64, "below_conduction_edge_in_hse06_ev": 2.2, "above_valence_edge_in_r2scan_ev": 2.27}], "vertical_levels": [{"from_charge": "0", "to_charge": "−1", "above_valence_edge_in_hse06_ev": 2.08, "below_conduction_edge_in_hse06_ev": 2.76}, {"from_charge": "−1", "to_charge": "−2", "above_valence_edge_in_hse06_ev": 3.86, "below_conduction_edge_in_hse06_ev": 0.98}, {"from_charge": "−2", "to_charge": "−1", "above_valence_edge_in_hse06_ev": 1.51, "below_conduction_edge_in_hse06_ev": 3.33}], "states_in_hse06": [{"charge": "0", "unpaired_electrons": 1, "carriers": "on or beside the defect", "lowest_of_the_charges_tried_at_fermi_levels": "below 0.60 eV", "formation_energy_in_r2scan_ev": 1.52, "bonds_of_the_added_Ce": "O at 2.03, O at 2.11, O at 2.18, O at 2.28, O at 2.51, O at 2.66, O at 2.84 Å", "atoms_with_most_spin": [{"atom": "O10", "spin": 0.88, "from_the_added_atom_angstrom": 2.5, "bonds": "Ta at 2.23, Ta at 2.29, Ce at 2.51 Å"}], "other_minima": [{"uncorrected_energy_over_this_in_hse06_ev": -0.27, "unpaired_electrons": 1, "carriers": "some trapped elsewhere in the film"}, {"uncorrected_energy_over_this_in_hse06_ev": 0.21, "unpaired_electrons": 1}], "unpaired_electrons_tried_in_either_method": [1], "starts": {"HSE06": 4, "r²SCAN": 15}, "largest_force_ev_per_angstrom": 0.042, "relaxed_positions_of_atoms_that_moved_over_0.15_angstrom": {"O10": [3.68, 5.31, 6.42], "O14": [2.12, 6.82, 7.66], "O15": [3.11, 6.59, 10.47], "O21": [3.3, 7.9, 4.32], "O25": [10.67, 8.19, 8.27], "O29": [2.5, 4.48, 9.24], "O31": [5.07, 6.66, 2.26], "O44": [2.34, 7.1, 1.29], "O48": [0.28, 4.59, 2.83], "O54": [2.37, 5.2, 3.94], "O56": [2.86, 2.89, 7.06], "O63": [3.51, 4.64, 1.41], "Ta77": [4.46, 6.38, 11.94], "Ta82": [2.65, 3.7, 5.27], "Ta86": [1.94, 3.93, 2.19], "Ta99": [3.51, 6.02, 8.58], "Ce105": [4.84, 6.48, 4.52]}}, {"charge": "−1", "unpaired_electrons": 0, "lowest_of_the_charges_tried_at_fermi_levels": "above 0.60 eV and below 2.64 eV", "formation_energy_in_r2scan_ev": 1.41, "correction_included_in_hse06_ev": -0.06, "bonds_of_the_added_Ce": "O at 2.05, O at 2.12, O at 2.22, O at 2.32, O at 2.33, O at 2.72, O at 2.80 Å", "unpaired_electrons_tried_in_either_method": [0], "starts": {"HSE06": 1, "r²SCAN": 9}, "largest_force_ev_per_angstrom": 0.045, "relaxed_positions_of_atoms_that_moved_over_0.15_angstrom": {"O8": [4.98, 7.19, 8.84], "O10": [3.73, 5.33, 6.29], "O14": [2.06, 6.9, 7.67], "O15": [3.13, 6.54, 10.42], "O21": [3.27, 7.93, 4.31], "O25": [10.6, 8.17, 8.26], "O29": [2.53, 4.57, 8.99], "O30": [5.36, 8.16, 11.41], "O31": [4.99, 6.67, 2.25], "O44": [2.32, 7.08, 1.27], "O47": [9.22, 8.37, 10.64], "O48": [0.27, 4.58, 2.82], "O51": [4.02, 9.15, 2.01], "O54": [2.34, 5.23, 3.89], "O56": [2.89, 2.87, 7.04], "O57": [10.42, 6.82, 1.0], "O60": [5.6, 5.35, 10.94], "O66": [4.9, 4.48, 8.53], "O71": [0.52, 5.97, 9.66], "Ta76": [2.47, 8.39, 2.72], "Ta77": [4.44, 6.36, 11.86], "Ta84": [1.05, 6.56, -0.18], "Ta86": [1.95, 3.94, 2.2], "Ta99": [3.58, 6.0, 8.23], "Ce105": [4.77, 6.45, 4.55]}}, {"charge": "−2", "unpaired_electrons": 1, "carriers": "on or beside the defect", "lowest_of_the_charges_tried_at_fermi_levels": "above 2.64 eV", "formation_energy_in_r2scan_ev": 3.68, "correction_included_in_hse06_ev": 0.0, "bonds_of_the_added_Ce": "O at 2.23, O at 2.27, O at 2.31, O at 2.39, O at 2.41, O at 2.71, O at 2.88, O at 3.15 Å", "atoms_with_most_spin": [{"atom": "Ce105", "spin": 0.98}], "unpaired_electrons_tried_in_either_method": [1], "starts": {"HSE06": 1, "r²SCAN": 8}, "largest_force_ev_per_angstrom": 0.038, "relaxed_positions_of_atoms_that_moved_over_0.15_angstrom": {"O7": [4.61, 2.59, 10.48], "O8": [4.98, 7.18, 8.82], "O10": [3.66, 5.28, 6.36], "O14": [2.04, 6.9, 7.68], "O15": [3.11, 6.55, 10.39], "O17": [9.34, 5.83, 4.24], "O21": [3.21, 8.0, 4.29], "O24": [1.17, 4.4, 0.31], "O25": [10.58, 8.18, 8.24], "O26": [6.99, 5.88, 4.71], "O29": [2.53, 4.54, 9.02], "O30": [5.36, 8.17, 11.33], "O31": [5.04, 6.69, 2.14], "O32": [4.87, 9.96, 7.26], "O44": [2.32, 7.07, 1.26], "O47": [9.21, 8.36, 10.62], "O48": [0.29, 4.58, 2.79], "O51": [4.03, 9.14, 1.96], "O54": [2.33, 5.22, 3.91], "O56": [2.86, 2.84, 7.06], "O57": [10.41, 6.82, 0.98], "O59": [1.25, 2.72, 4.86], "O60": [5.6, 5.35, 10.92], "O63": [3.5, 4.64, 1.35], "O64": [5.11, 10.73, 10.74], "O66": [4.9, 4.47, 8.54], "O71": [0.51, 5.97, 9.65], "Ta76": [2.46, 8.41, 2.72], "Ta77": [4.45, 6.38, 11.82], "Ta79": [5.1, 9.13, 9.69], "Ta84": [1.05, 6.55, -0.18], "Ta86": [1.98, 3.95, 2.2], "Ta99": [3.56, 5.99, 8.24], "Ce105": [4.73, 6.33, 4.51]}}]}